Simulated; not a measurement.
{"series": "On bare monoclinic HfO₂(-111), one Hf atom takes one HCOO after another", "what_changes": "their number", "about": "These values are gathered from the members' own records, and the series may have further members that aren't given here. A pair of members is compared in the methods that have both. The methods disagree on it if two put it in opposite orders, each by more than any stated margin, and it's otherwise too close to tell if one is within that margin. Signs are counted likewise. A percentage is null where the mean size is within the margin. Agreement between methods doesn't show that they're right.", "quantities": [{"quantity": "the energy to take up the last ligand from its acid, in eV", "methods_and_checks": ["A model of a step in thermal atomic layer etching. Materials and reagents are varied systematically, so this pair needn't be a known or workable etch. Each value is the energy of its equation's right side less the left, so a large positive one is a very unfavourable step. What isn't in square brackets is a gas. Each gas is the one written molecule, though some would condense or form dimers, as those of Al and Ga do strongly. Plane-wave PAW DFT, with no zero-point terms. Learned potentials proposed the structures, r²SCAN+rVV10 converged them, and any other method is a single point on those. RPBE has no dispersion term, so can put a state that dispersion binds, as it does a large adsorbed molecule, far too high. This sort missed our check against whether acetylacetone etches oxide powders continuously, a little or not at all, which tests only an order. Over 9 cases, the energy of an atom's whole removal from one flat face in r²SCAN+rVV10 put 7 of 20 like pairs (35%) in the measured order, where the mark was 75% and chance gives 50%. So these energies alone don't tell which oxides an acid etches. No other acid was tested. Split afterwards, 4 of 6 pairs of one valence were right, but only 3 of the other 14. The likely reason is that these energies lack the entropy of the gas that is used up, and so favour a metal that takes more ligands. With two or more ligands on the atom, one search alone can miss a far lower form. "], "members": [{"member": "1", "note": "[surface] + HCOOH → [Hf with 1 HCOO, 1 H].", "r²SCAN+rVV10": -2.95, "HSE06-D3(BJ)": -2.83, "rev-vdW-DF2": -2.55, "RPBE": -1.6, "ωB97M-V": -3.02}, {"member": "2", "note": "[Hf with 1 HCOO, 1 H] + HCOOH → [Hf with 2 HCOO, 2 H]. With 2 HCOO, 1 of the surface's own O has changed site. That state's energy includes this, on which the methods can differ much. By a learned potential, the surface with 2 HCOO on its Hf atom and 2 H on its O atoms is metastable by about 0.9 eV.", "r²SCAN+rVV10": -2.04, "HSE06-D3(BJ)": -1.84, "rev-vdW-DF2": -1.65, "RPBE": -0.51, "ωB97M-V": -2.14}, {"member": "3", "note": "[Hf with 2 HCOO, 2 H] + HCOOH → [Hf with 3 HCOO, 3 H]. With 2 HCOO, 1 of the surface's own O has changed site. That state's energy includes this, on which the methods can differ much. With 3 HCOO, 1 of the surface's own O has changed site. That state's energy includes this, on which the methods can differ much. With 3 HCOO, a ligand is mainly bonded to a neighbouring Hf atom. By a learned potential, the surface with 3 HCOO on its Hf atom and 3 H on its O atoms is metastable by about 0.9 eV.", "r²SCAN+rVV10": -1.88, "HSE06-D3(BJ)": -1.76, "rev-vdW-DF2": -1.57, "RPBE": -0.65, "ωB97M-V": -1.93}, {"member": "4", "note": "No reliable value was found."}], "agreement": {"margin": 0.03, "all methods but RPBE": {"on_each_member's_sign": {"agree": 3, "disagree": 0}, "on_each_pair's_order": {"agree": 3, "disagree": 0}}, "all methods": {"on_each_member's_sign": {"agree": 3, "disagree": 0}, "on_each_pair's_order": {"agree": 2, "disagree": 1}}, "HSE06-D3(BJ) against r²SCAN+rVV10": {"on_each_member's_sign": {"agree": 3, "disagree": 0}, "on_each_pair's_order": {"agree": 3, "disagree": 0}, "mean_difference": 0.147, "mean_absolute_difference_as_percent_of_the_mean_size": 6.4, "mean_absolute_difference_in_changes_between_members_as_percent_of_their_mean_size": 7.5}, "rev-vdW-DF2 against r²SCAN+rVV10": {"on_each_member's_sign": {"agree": 3, "disagree": 0}, "on_each_pair's_order": {"agree": 3, "disagree": 0}, "mean_difference": 0.367, "mean_absolute_difference_as_percent_of_the_mean_size": 16.0, "mean_absolute_difference_in_changes_between_members_as_percent_of_their_mean_size": 8.4}, "ωB97M-V against r²SCAN+rVV10": {"on_each_member's_sign": {"agree": 3, "disagree": 0}, "on_each_pair's_order": {"agree": 3, "disagree": 0}, "mean_difference": -0.0733, "mean_absolute_difference_as_percent_of_the_mean_size": 3.2, "mean_absolute_difference_in_changes_between_members_as_percent_of_their_mean_size": 4.7}, "RPBE against r²SCAN+rVV10": {"on_each_member's_sign": {"agree": 3, "disagree": 0}, "on_each_pair's_order": {"agree": 2, "disagree": 1}, "mean_difference": 1.37, "mean_absolute_difference_as_percent_of_the_mean_size": 59.8, "mean_absolute_difference_in_changes_between_members_as_percent_of_their_mean_size": 28.0}}}]}